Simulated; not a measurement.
{"formula": "BaBiAlO4", "space_group": "P2_1/m", "property": "electronic permittivity and Born charges", "method": {"name": "HSE06 perturbation theory, with the ions held, on the structure from r²SCAN", "program": "dft", "known_error": "In our tests of HSE06 on 19 crystals without moments, the electronic permittivity was typically 2% from the measured one, and at worst 35% too low."}, "notes": ["The indices and the reflectance, at normal incidence, hold well below the gap and above the vibrations, and the polarisability is by Clausius and Mossotti's relation. A single permittivity is a mean over directions, and the single index and the reflectance follow from the mean electronic permittivity. The principal indices are listed lowest first, and the birefringence is their spread.", "Tensors have x along a and y in the plane of a and b, and a Born tensor is that of the atom at its site's listed position, with a row for each direction of the field. An element's sites are numbered in the structure's order.", "The structure's stability wasn't tested in HSE06.", "The values leave out spin–orbit coupling.", "The remaining notes are on the crystal's structure and ground state.", "With spin–orbit coupling a gap in r²SCAN is usually too narrow, so it needn't be nearer the real one than the gap without."], "structure": {"cell": {"a": 6.284, "b": 5.793, "c": 7.434, "beta": 114.85}, "sites": [["Ba", "2e", 0.2033, 0.25, 0.4664], ["Bi", "2e", 0.3012, 0.25, 0.0318], ["Al", "2e", 0.7785, 0.25, 0.799], ["O", "2e", 0.952, 0.25, 0.6673], ["O", "2e", 0.9771, 0.25, 0.0538], ["O", "4f", 0.4129, 0.5097, 0.2548]], "relaxed_in": "r²SCAN", "starting_structure": "a calculated one from the Alexandria database"}, "values": {"electronic_permittivity": 3.41, "refractive_index": 1.85, "principal_refractive_indices": [1.829, 1.852, 1.856], "birefringence": 0.027, "reflectance_below_the_gap": 0.088, "electronic_polarisability_Å3_per_formula_unit": 13.0, "electronic_permittivity_tensor": [[3.35, 0, 0.02], [0, 3.43, 0], [0.02, 0, 3.44]], "born_charges_e": [{"site": "Ba", "mean": 2.74, "tensor": [[2.59, 0, -0.28], [0, 2.4, 0], [-0.36, 0, 3.24]]}, {"site": "Bi", "mean": 3.12, "tensor": [[2.77, 0, 0.19], [0, 3.21, 0], [0.2, 0, 3.36]]}, {"site": "Al", "mean": 2.4, "tensor": [[2.47, 0, 0.4], [0, 2.98, 0], [-0.04, 0, 1.76]]}, {"site": "O1", "mean": -2.14, "tensor": [[-2.26, 0, 0.26], [0, -1.69, 0], [0.31, 0, -2.46]]}, {"site": "O2", "mean": -1.95, "tensor": [[-2.35, 0, -0.23], [0, -1.59, 0], [-0.28, 0, -1.9]]}, {"site": "O3", "mean": -2.09, "tensor": [[-1.61, -0.09, -0.17], [0.09, -2.66, -0.85], [0.09, -0.59, -2.0]]}]}, "ground_state": {"method": "r²SCAN", "program": "dft", "energy_above_hull_meV_per_atom": 86, "magnetic_order": "none"}, "notes_on_the_results": {"notes": ["The remaining notes are on the crystal's structure and ground state.", "Without spin–orbit coupling, a wide gap in r²SCAN of an oxide of Bi is typically within about 10% of the measured edge of absorption."]}, "run_times": {"this_property": ["HSE06 single point (14 atoms, 18 k-points): 14 s on 16 vCPUs (Intel Xeon).", "HSE06 DFPT permittivity and Born charges with their ground state (14 atoms, 18 k-points, further k-points of its own for the field's response): 1.9 min on 16 vCPUs (Intel Xeon).", "Together these used 34 vCPU-minutes."]}}